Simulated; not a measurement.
{"formula": "RbTl(SeH)2", "space_group": "I4/m", "property": "effective masses", "method": {"name": "r²SCAN+rVV10 without spin–orbit coupling or phonons, as the bare bands' conductivity masses, averaged over each edge's carriers at 300 K", "program": "The DFT code and BoltzTraP2 26.3.1", "known_error": "Without spin–orbit coupling, masses in compounds of Tl, Pb, Bi, Po or At can be far off, and in our tests on two lead chalcogenides were about four times the measured ones or more."}, "notes": ["A carrier's mass is the harmonic mean over directions.", "The distance to the next band is the least at one k-point, among the states within 0.1 eV of the edge.", "Spin–orbit coupling on its heavy atoms can change the masses markedly.", "Coordinates of k are in the reciprocal axes of the conventional cell.", "The remaining notes are on the crystal's structure and ground state.", "The gap in r²SCAN+rVV10 is typically 20 to 30% too narrow, by our tests.", "With spin–orbit coupling a gap in r²SCAN+rVV10 is usually too narrow, so it needn't be nearer the real one than the gap without."], "structure": {"cell": {"a": 7.863, "c": 9.012}, "sites": [["Rb", "4d", 0, 0.5, 0.25], ["Tl", "4e", 0, 0, 0.2218], ["H", "8h", 0.2432, 0.4131, 0], ["Se", "8h", 0.2239, 0.7543, 0]], "relaxed_in": "r²SCAN+rVV10", "starting_structure": "a calculated one, made by putting other elements into a structure from the Materials Project or the Crystallography Open Database and relaxing it with the learned potential PET-OMat"}, "values": {"electron_mass_mₑ": 0.26, "electron_masses_by_direction_mₑ": {"in the ab plane": 0.26, "along c": 0.25}, "electron_density_of_states_mass_mₑ": 0.25, "effective_density_of_conduction_states_at_300_K_per_cm3": 3.1e+18, "conduction_bottom_at": "zone-boundary point k = (0, 0, 1)", "distance_to_the_next_conduction_band_eV": 0.83, "hole_mass_mₑ": 0.77, "hole_masses_by_direction_mₑ": {"in the ab plane": 0.7, "along c": 0.96}, "hole_density_of_states_mass_mₑ": 0.72, "effective_density_of_valence_states_at_300_K_per_cm3": 1.5e+19, "valence_top_at": "zone-boundary point k = (0, 0, 1)", "distance_to_the_next_valence_band_eV": 0.17}, "ground_state": {"method": "r²SCAN+rVV10", "program": "dft", "energy_above_hull_meV_per_atom": 10, "magnetic_order": "none"}, "run_times": {"this_property": ["r²SCAN+rVV10 single point with band energies (12 atoms, 32 k-points, bands at 32 k-points): 14 s on 4 vCPUs (Intel Xeon).", "r²SCAN+rVV10 single point with band energies, 5 runs (12 atoms, 32 k-points): from 13 s (bands at 75 k-points) to 28 s (bands at 209 k-points) on 16 vCPUs (Intel Xeon), summing to 95 s.", "BoltzTraP2, band interpolation and Boltzmann transport (12 atoms, 3 bands, 551 irreducible k-points): 15 s on 4 vCPUs (AMD EPYC).", "Together these used 27 vCPU-minutes."]}}